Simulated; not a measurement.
{"formula": "Sb2(SO4)3", "space_group": "P2_1/c", "property": "point defect", "of": {"defect": "Zr on Sb's site", "site": ["Sb", "4e", 0.1223, 0.1969, 0.4429]}, "method": {"name": "HSE06 supercell at one k-point, with the atoms held where r²SCAN left them after a search in PBEsol, and corrected for its size", "program": "VASP 6.6.1, with our DFT code for the band gap and the permittivities, and pydefect 0.10.1 for the correction"}, "notes": ["Where Zr has a partly filled d or f shell, its levels are less sure, since its structures and spins come from semilocal functionals, and a hybrid too can misplace such a shell.", "Each charge's spin was chosen at a k-point that splits degenerate levels, and in PBEsol unless another came close there, so a higher one may be the true one. Only the nearest neighbours are listed, so longer bonds may be left out.", "The remaining notes are on the crystal's structure and ground state.", "The gap in r²SCAN is typically 20 to 30% too narrow, by our tests.", "With spin–orbit coupling a gap in r²SCAN is usually too narrow, so it needn't be nearer the real one than the gap without."], "caution": "Some of these results are doubtful; see the notes after them.", "structure": {"cell": {"a": 13.169, "b": 4.822, "c": 17.804, "beta": 126.43}, "sites": [["Sb", "4e", 0.1223, 0.1969, 0.4429], ["Sb", "4e", 0.3487, 0.0552, 0.7793], ["S", "4e", 0.1625, 0.6297, 0.6091], ["S", "4e", 0.1779, 0.6759, 0.3306], ["S", "4e", 0.4419, 0.0574, 0.6123], ["O", "4e", 0.0524, 0.5058, 0.5981], ["O", "4e", 0.0948, 0.5537, 0.2387], ["O", "4e", 0.1551, 0.5606, 0.3989], ["O", "4e", 0.1361, 0.5912, 0.0705], ["O", "4e", 0.1702, 0.5248, 0.8338], ["O", "4e", 0.2072, 0.057, 0.0666], ["O", "4e", 0.2712, 0.641, 0.7112], ["O", "4e", 0.3128, 0.5882, 0.3714], ["O", "4e", 0.3184, 0.0663, 0.5193], ["O", "4e", 0.4339, 0.5474, 0.1851], ["O", "4e", 0.4701, 0.1115, 0.3938], ["O", "4e", 0.4849, 0.1422, 0.1313]], "relaxed_in": "r²SCAN", "starting_structure": "a calculated one from the Open Quantum Materials Database"}, "values": {"host_band_gap_eV": 5.58, "stable_charges": [1, 0, -1], "transition_levels": [{"charges": "+1/0", "above_valence_band_eV": 4.14, "below_conduction_band_eV": 1.44}, {"charges": "0/-1", "above_valence_band_eV": 4.75, "below_conduction_band_eV": 0.83}]}, "ground_state": {"method": "r²SCAN", "program": "our DFT code", "energy_above_hull_meV_per_atom": 0, "magnetic_order": "none"}, "notes_on_the_results": {"notes": ["Charges from +1 to −1 were calculated, in a supercell of 136 atoms whose images lie 9.6 Å apart. There, at one mean-value k-point, away from Γ, VASP relaxed 13 defect structures with PBEsol, and then, with r²SCAN, the best at each charge that the defect held. A relaxation stops, often at its first step in the second functional, once it is predicted to gain under 4 meV more in the first or 8 meV in the second, and that gain is counted. One that runs out of steps may have up to 50 meV left. The size correction (after Kumagai and Oba) uses a static permittivity of 17 to 26 by axis. Of two sites it is on the one that is lowest at a charge of +1, by 0.16 eV in PBEsol. Its other charges were started only there, and on another site its levels may differ.", "VASP then ran HSE06 on three of the defect's structures and on the perfect cell, with the atoms held. Those are the states that were stable in r²SCAN or might become so, with any other spin that lay lowest in PBEsol but that neither of the two could hold, and the hybrid hasn't tested any other charge. The valence-band top is the perfect cell's highest level, moved by r²SCAN's step from its k-point to the true top, and the gap of 5.6 eV is HSE06's by our DFT code. These values leave out spin–orbit coupling, which narrows the ground state's gap by 0.11 eV.", "As the Fermi level rises through the gap, the defect's charge goes from +1 to 0, then −1. (+1/0) lies 4.14 eV above the valence-band top and 1.44 eV below the conduction-band bottom. (0/−1) lies 4.75 eV above the valence-band top and 0.83 eV below the conduction-band bottom.", "Counting from the valence-band top, the study from r²SCAN's energies, in the same gap, has (+1/0) at 4.16 eV; (0/−1) at 4.66 eV.", "At a charge of +1, it has 7 O at 2.02 to 2.30 Å, where Sb had 4 O at 2.07 to 2.43 Å. At a charge of 0, with one unpaired electron and 95% of the atoms' spin on one Zr, it has 7 O at 2.16 to 2.34 Å, where Sb had 4 O at 2.07 to 2.43 Å. At a charge of −1, with two unpaired electrons and 89% of the atoms' spin on one Zr and one Sb, it has 7 O at 2.13 to 2.35 Å, where Sb had 4 O at 2.07 to 2.43 Å.", "In the study in r²SCAN, the last electron at a charge of −1 is bound hardly more deeply, if at all, than one that traps itself in the perfect crystal, which gains 1.62 eV with its self-interaction avoided. So it may belong or pass to the host, and that charge may not be stable. HSE06 often makes so wide a gap too narrow, by a few tenths of an eV or, in the widest, by over 2 eV, so levels may lie further from one edge or both than is given, and one just inside the true gap may be missed.", "The remaining notes are on the crystal's structure and ground state.", "The ground state's band edges weren't searched for again with spin–orbit coupling, so its gap with that may be too wide."], "on_the_method": {"known_error": "Twenty donors' levels were 0.13 eV from measured ones on average, but the eight deeper than 0.1 eV were 0.3 off and the worst 1.2."}}, "run_times": {"this_property": ["Our DFT code, r²SCAN single point (68 atoms, 12 k-points): 13 s on 16 vCPUs (AMD EPYC).", "Our DFT code, HSE06 single point with band energies (68 atoms, 8 k-points, bands at 1 k-point): 5.2 min on 32 vCPUs (AMD EPYC).", "Our DFT code, r²SCAN single point with band energies (68 atoms, 30 k-points, bands at 4 k-points): 21 s on 16 vCPUs (AMD EPYC).", "Our DFT code, r²SCAN DFPT Γ-point phonons, permittivity and Born charges with their ground state (68 atoms, 12 k-points, further k-points of its own for the field's response): 7.2 min on 16 vCPUs (AMD EPYC).", "pydefect, finite-size charge corrections, 14 runs: 2 to 3 s each on 4 vCPUs, summing to 37 s.", "Its runs, timed or not, include those on the perfect crystal, and the semilocal search for the defect's structures."]}}